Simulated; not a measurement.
{"formula": "Ce2SiO4Se", "space_group": "Pbcm", "property": "relaxed structure and formation energy", "method": {"name": "r²SCAN+U (U = 1 eV on Ce)", "program": "dft", "known_error": "On oxides and halides of Ce and uranium in our tests, it missed measured formation enthalpies by 0.04 eV per atom on average."}, "notes": ["A learned potential took the relaxation's first steps, and DFT finished it. No distortion of lower symmetry was looked for, except any that an order of spins or orbitals brings, so the crystal may be unstable against one.", "The hull is built from a list of measured and predicted phases of these elements, in the same method. Most of those were relaxed by a learned potential and then loosely by DFT, which in a few left the potential's cell as it was.", "The energies of the metals with a U, and of O₂, F₂ and Cl₂, each have a shift that is fitted to measured formation enthalpies.", "A label such as Ce1 counts that element's sites, in the structure's order.", "Our list of phases has no other structure of this formula, so none was compared.", "In our tests on UO₂, CeO₂ and CeF₃, the gap in r²SCAN+U was about 1 to 3 eV too narrow (against the measured gaps in Chen and Kaltsoyannis, J. Phys. Chem. C 126, 11426, 2022; Lukens et al., Chemical Science, 2023; and Itoh et al., Journal of Luminescence, 2009).", "r²SCAN+U can choose the wrong magnetic order, or give one to a crystal that really has none."], "caution": "Some of these results are doubtful; see the notes after them.", "structure": {"cell": {"a": 6.251, "b": 7.281, "c": 11.154}, "sites": [["Ce", "4c", 0.106, 0.25, 0], ["Ce", "4d", 0.3741, 0.5357, 0.25], ["Si", "4c", 0.611, 0.25, 0], ["O", "8e", 0.2329, 0.5775, 0.0325], ["O", "8e", 0.4515, 0.2324, 0.6162], ["Se", "4d", 0.0797, 0.8956, 0.25]], "relaxed_in": "r²SCAN+U (U = 1 eV on Ce)", "before_relaxation": {"source": "a measured one from the Crystallography Open Database", "space_group": "Pbcm", "cell": {"a": 6.225, "b": 7.235, "c": 11.074}, "sites": [["Ce", "4c", 0.1063, 0.25, 0], ["Ce", "4d", 0.374, 0.5366, 0.25], ["Si", "4c", 0.6111, 0.25, 0], ["O", "8e", 0.2316, 0.577, 0.033], ["O", "8e", 0.4496, 0.2327, 0.6173], ["Se", "4d", 0.0828, 0.8978, 0.25]]}}, "values": {"formation_energy_eV_per_atom": -3.379, "energy_above_hull_meV_per_atom": 0, "band_gap_eV": 1.69, "gap_is_direct": false, "least_direct_gap_eV": 1.72, "density_g_per_cm3": 5.9, "volume_Å3_per_atom": 15.87, "magnetic_order": "ferromagnetic", "kind_of_order_is_decided_in_this_method": false, "net_moment_μB_per_formula_unit": 2.0, "dimensions_of_bonding": 3, "is_polar": false, "nearest_neighbours_Å": {"Si–O": 1.63, "Ce–O": 2.49, "Ce–Se": 3.01}, "neighbours": {"Ce1": "6 O (2 at 2.49, 2 at 2.52 and 2 at 2.54 Å), 2 Si at 3.09 and 3.16 Å and 2 Se at 3.20 Å [2 more Se at 3.80 Å]", "Ce2": "6 O (4 at 2.50 and 2 at 2.60 Å), 3 Se (1 at 3.01, 1 at 3.20 and 1 at 3.56 Å) and 2 Si at 3.20 Å", "Si": "4 O (2 at 1.63 and 2 at 1.64 Å) [SiO₄ tetrahedron, angles 104 to 119°]", "O1": "1 Si at 1.63 Å and 3 Ce (1 at 2.49, 1 at 2.54 and 1 at 2.60 Å)", "O2": "1 Si at 1.64 Å and 3 Ce (2 at 2.50 and 1 at 2.52 Å)", "Se": "5 Ce (1 at 3.01, 3 at 3.20 and 1 at 3.56 Å)"}, "shortest_distances_of_other_pairs_Å": {"Ce–Ce": 3.86, "Si–Si": 3.9}, "lowest_mixture_of_other_formulas": [{"formula": "Ce4Si2O7Se3", "space_group": "I4_1/amd", "share_of_atoms": 0.5, "formation_energy_eV_per_atom": -3.192, "structure_is_from": "the Materials Project"}, {"formula": "Ce2Si2O7", "space_group": "P4_1", "share_of_atoms": 0.344, "formation_energy_eV_per_atom": -3.567}, {"formula": "Ce2O2Se", "space_group": "P-3m1", "share_of_atoms": 0.156, "formation_energy_eV_per_atom": -3.429, "structure_is_from": "the Materials Project"}], "energy_above_that_mixture_meV_per_atom": -21}, "measured": ["Measured at 153 K: a = 6.225 Å, b = 7.235 Å and c = 11.074 Å (Deng et al., Acta Crystallographica C, 2004; COD 2014531). The relaxed volume is 1.8% larger. In the measured cell, the relaxed fractional coordinates put every atom within 0.03 Å of its measured place.", "Measured: density 6.01 g/cm³ (orthorhombic, single crystal, 153 K, X-ray).", "Measured: volume 15.59 Å³/atom (153 K, diffraction)."], "notes_on_the_results": {"notes": ["The lowest orders that were compared lie within 1 meV per magnetic atom of each other, so in this method the crystal would order only below about 10 K, if at all, unless other pairs of spins couple more strongly.", "Through its 6 O and 2 Se, Ce1 shares faces with 2 Ce, edges with 4 Ce and 2 Si, and corners with 6 Ce and 2 Si. Through its 6 O and 3 Se, Ce2 shares faces with 4 Ce, edges with 2 Ce and 2 Si, and corners with 8 Ce and 2 Si. Through its 4 O, Si shares edges with 4 Ce, and corners with 4 Ce.", "The formation energy is relative to Ce's fitted energy, diamond Si, O₂'s fitted energy and trigonal Se.", "The relaxed crystal is itself among the listed phases, one from the Materials Project, and the Materials Project or the COD lists a sample in its space group.", "The magnetic order is undecided, since the lowest states are too close to rank with confidence.", "An order of the f orbitals shifts atoms by up to 0.06 Å, which is averaged out in the structure that is given. Before that averaging, Ce1 has 6 O at 2.47 to 2.56 Å.", "Occupations of the f shells' natural orbitals, out of 1 for each spin, with U = 1 eV on Ce: Ce1, majority 1.00, 0.02 × 4, 0.01 × 2 and minority 0.02 × 4, 0.01 × 3; Ce2, majority 1.00, 0.02 × 4, 0.01 × 2 and minority 0.02 × 3, 0.01 × 4.", "The electrons with a U may settle in several states, and this is the lowest that a search found in this cell. The orbitals with a U have less symmetry than the starting structure, and the atoms were free to follow. The moment on Ce is the spin alone, without the orbital moment, which opposes the spin and is usually larger.", "The band gap is indirect, from Γ to the zone-boundary point k = (0.5, 0, 0). Both edges of the gap belong to the majority spin. The least direct gap within one spin lies at Γ. Here k is in the reciprocal axes of the conventional cell."]}, "run_times": {"relaxation_and_ground_state": ["The learned potential PET-MAD, first guess at the structure, which DFT may not use (32 atoms): 15 s on 4 vCPUs (AMD EPYC).", "r²SCAN+U single point, with its SCF unconverged (32 atoms, 16 k-points, spin-polarised): 6.5 min on 4 vCPUs (AMD EPYC).", "r²SCAN+U single point, with its SCF unconverged (32 atoms, 16 k-points, spin-polarised): 4.9 min on 16 vCPUs (AMD EPYC).", "r²SCAN+U single point, 56 runs (spin-polarised): from 37 s (32 atoms, 16 k-points, light settings) to 14 min (32 atoms, 72 k-points) on 16 vCPUs, summing to 92 min.", "r²SCAN+U single point, 4 runs (32 atoms): from 2.1 min (12 k-points, spin-polarised, light settings) to 28 min (16 k-points, light settings) on 4 vCPUs (AMD EPYC), summing to 40 min.", "r²SCAN+U search for the lowest filling of the orbitals, 3 runs (32 atoms, 8 k-points, spin-polarised, light settings): 2.9 to 44 min each on 4 vCPUs (AMD EPYC), summing to 70 min.", "r²SCAN+U relaxation, 6 runs (32 atoms, spin-polarised): from 12 min (16 k-points, 11 steps) to 16 min (16 k-points, 9 steps) on 16 vCPUs (AMD EPYC), summing to 86 min.", "r²SCAN+U single point with band energies, 2 runs (32 atoms, 72 k-points, spin-polarised): 7.8 min (bands at 73 k-points) and 9.1 min (bands at 19 k-points) on 16 vCPUs (AMD EPYC).", "Together these used 61 vCPU-hours."]}}